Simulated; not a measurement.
{"formula": "SrCaO2", "space_group": "P4/mmm", "property": "effective masses", "method": {"name": "r²SCAN without spin–orbit coupling or phonons, as the bare bands' conductivity masses, averaged over each edge's carriers at 300 K", "program": "The DFT code and BoltzTraP2 26.3.1", "known_error": "In our tests against HSE06 with spin–orbit coupling, r²SCAN's mean masses were 8% off for the electrons of 12 semiconductors and 13% off for the holes of nine, which were mostly too light."}, "notes": ["A carrier's mass is the harmonic mean over directions.", "The distance to the next band is the least at one k-point, among the states within 0.1 eV of the edge.", "Spin–orbit coupling splits a degenerate valence top, and can make the holes' density-of-states mass lighter.", "The remaining notes are on the crystal's structure and ground state.", "The gap in r²SCAN is typically 20 to 30% too narrow, by our tests."], "caution": "The crystal's structure or ground state is in some doubt; see the notes after the results.", "structure": {"cell": {"a": 3.534, "c": 4.993}, "sites": [["Sr", "1a", 0, 0, 0], ["Ca", "1d", 0.5, 0.5, 0.5], ["O", "1b", 0, 0, 0.5], ["O", "1c", 0.5, 0.5, 0]], "relaxed_in": "r²SCAN", "starting_structure": "a calculated one from the Materials Project"}, "values": {"electron_mass_mₑ": 0.56, "electron_masses_by_direction_mₑ": {"in the ab plane": 0.55, "along c": 0.57}, "electron_density_of_states_mass_mₑ": 1.2, "effective_density_of_conduction_states_at_300_K_per_cm3": 3.4e+19, "conduction_bottom_at": "Γ", "distance_to_the_next_conduction_band_eV": 0.0, "hole_mass_mₑ": 1.3, "hole_masses_by_direction_mₑ": {"in the ab plane": 0.94, "along c": 4.2}, "hole_density_of_states_mass_mₑ": 3.9, "effective_density_of_valence_states_at_300_K_per_cm3": 1.9e+20, "valence_top_at": "Γ", "distance_to_the_next_valence_band_eV": 0.0}, "ground_state": {"method": "r²SCAN", "program": "dft", "energy_above_hull_meV_per_atom": 54, "magnetic_order": "none"}, "notes_on_the_results": {"notes": ["Two bands meet at the valence top.", "The remaining notes are on the crystal's structure and ground state.", "Another structure of this formula, one from Alexandria in space group R-3m, lies 26 meV per atom below the crystal."]}, "run_times": {"this_property": ["r²SCAN single point with band energies, 7 runs (4 atoms, 150 k-points): from 6 s (bands at 1 k-point) to 11 s (bands at 320 k-points) on 4 vCPUs (AMD EPYC), summing to 58 s.", "BoltzTraP2, band interpolation and Boltzmann transport (4 atoms, 7 bands, 753 irreducible k-points): 49 s on 4 vCPUs (Intel Xeon).", "Together these used 7.1 vCPU-minutes."]}}